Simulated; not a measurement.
{"formula": "Sr2Ca2P2O", "space_group": "I4/mmm", "property": "Seebeck coefficient against doping and temperature", "of": {"carriers": "electrons"}, "method": {"name": "Boltzmann equation at a constant relaxation time, on HSE06's bands with spin–orbit coupling, as our own script fitted them to its levels and r²SCAN's", "program": "The DFT code and BoltzTraP2 26.3.1", "known_error": "In our only tests with gaps over 1 eV in r²SCAN, on three oxides and TiCoSb, whose gaps reach 2.2 eV, it fell short of all 14 measured coefficients, typically by a third."}, "notes": ["BoltzTraP2 interpolated the bands from 119 k-points that symmetry leaves distinct, and misses further points near the edges by about 1 meV.", "Each mass is that of one parabolic band with as many electrons and the same conductivity or Seebeck coefficient.", "The values without an axis are for grains of all orientations side by side.", "While one sign of carrier conducts, the coefficient depends on how the relaxation time changes with energy, and not on its length. The second set of values has scattering in proportion to the density of states, which in doped crystals missed measurements by more, nearly always falling short, and sometimes had the wrong sign.", "The highest power factor is sought among the dopings of 10¹⁷ to 10²¹ per cm³ that give the coefficient the carriers' own sign, and leave the Fermi level within 0.5 eV of the gap.", "Doping only moves the Fermi level in the static crystal's bands, which is crude at 10²¹ per cm³. Phonon drag and polarons are left out, and whether the crystal can be so doped or so heated isn't calculated.", "The remaining notes are on the crystal's structure and ground state.", "The gap in r²SCAN is typically 20 to 30% too narrow, by our tests."], "caution": "Some of these results are doubtful; see the notes after them.", "values": {"net_doping_per_cm3": [1e+18, 1e+19, 1e+20, 1e+21], "seebeck_coefficient_microvolt_per_K": {"300 K": [-361, -175, -51, null], "600 K": [-452, -258, -98, null], "900 K": [-508, -312, -138, null]}, "seebeck_coefficient_with_scattering_by_density_of_states_microvolt_per_K": {"300 K": [-311, -132, -23, null], "600 K": [-397, -205, -51, null], "900 K": [-448, -252, -80, null]}, "seebeck_coefficient_by_axis_microvolt_per_K": {"a": {"300 K": [-361, -175, -51, null], "600 K": [-452, -259, -99, null], "900 K": [-509, -314, -141, null]}, "c": {"300 K": [-361, -175, -50, null], "600 K": [-450, -256, -89, null], "900 K": [-496, -300, -114, null]}}, "conductivity_over_relaxation_time_1e18_per_ohm_m_s": {"300 K": [0.092, 0.9, 7.7, null], "600 K": [0.085, 0.84, 7.4, null], "900 K": [0.078, 0.77, 6.9, null]}, "conductivity_over_relaxation_time_by_axis_1e18_per_ohm_m_s": {"a": {"300 K": [0.12, 1.2, 10, null], "600 K": [0.11, 1.1, 9.9, null], "900 K": [0.11, 1.0, 9.4, null]}, "c": {"300 K": [0.028, 0.28, 2.4, null], "600 K": [0.026, 0.26, 2.2, null], "900 K": [0.023, 0.23, 1.9, null]}}, "fermi_level_above_the_conduction_band_bottom_eV": {"300 K": [-0.04, 0.03, 0.2, null], "600 K": [-0.14, -0.01, 0.18, null], "900 K": [-0.27, -0.08, 0.16, null]}, "conductivity_mass_in_electron_masses": {"300 K": [0.31, 0.31, 0.37, null], "600 K": [0.33, 0.34, 0.38, null], "900 K": [0.36, 0.37, 0.41, null]}, "seebeck_mass_in_electron_masses": {"300 K": [0.36, 0.36, 0.37, null], "600 K": [0.36, 0.36, 0.38, null], "900 K": [0.37, 0.37, 0.39, null]}, "highest_power_factor_over_relaxation_time_1e10_W_per_m_K2_s": {"300 K": 2.9, "600 K": 7.6, "900 K": 13}, "doping_at_that_power_factor_per_cm3": {"300 K": 2e+19, "600 K": 5e+19, "900 K": 9e+19}, "seebeck_coefficient_at_that_power_factor_microvolt_per_K": {"300 K": -138, "600 K": -141, "900 K": -143}, "gap_of_these_bands_eV": 1.85}, "structure": {"cell": {"a": 4.56, "c": 15.808}, "sites": [["Sr", "4e", 0, 0, 0.1716], ["Ca", "4c", 0, 0.5, 0], ["P", "4e", 0, 0, 0.369], ["O", "2a", 0, 0, 0]], "relaxed_in": "r²SCAN", "starting_structure": "a calculated one, made by putting other elements into a structure from the Materials Project or the Crystallography Open Database and relaxing it with the learned potential PET-OMat"}, "ground_state": {"method": "r²SCAN", "program": "dft", "energy_above_hull_meV_per_atom": 0, "magnetic_order": "none"}, "notes_on_the_results": {"notes": ["The bands are r²SCAN's, corrected by a fit to HSE06's own levels at 56 k-points. Near the edges the fit misses a point that is left out of it by about 2 meV, on average.", "The bands have a gap of 1.85 eV, against a gap of 1.48 eV in r²SCAN with spin–orbit coupling.", "Within 0.3 eV of their bottom, the conduction bands have minima at the zone-boundary point k = (0, 0, 1) (one valley). Here k is in the reciprocal axes of the conventional cell. Valleys with a barrier of under 15 meV between them count as one.", "A null Seebeck coefficient at one doping is where the Fermi level would lie over 0.5 eV beyond the gap, which wasn't calculated."]}, "run_times": {"this_property": ["r²SCAN+SOC single point with band energies, 3 runs (7 atoms, 75 k-points): from 6 s (bands at 30 k-points) to 12 s (bands at 58 k-points) on 16 vCPUs (AMD EPYC), summing to 29 s.", "r²SCAN+SOC single point with band energies (7 atoms, 75 k-points, bands at 8 k-points): 11 s on 4 vCPUs (AMD EPYC).", "Gaussian-process model of a hybrid's correction to the bands, 3 runs: 1 s each on 4 vCPUs, summing to 3 s.", "HSE06+SOC single point with band energies, 2 runs (7 atoms, 32 k-points, light settings): 45 s (bands at 20 k-points) and 67 s (bands at 28 k-points) on 16 vCPUs (AMD EPYC).", "BoltzTraP2, band interpolation and Boltzmann transport (7 atoms, 7 bands, 119 irreducible k-points): 6 s on 4 vCPUs (AMD EPYC).", "BoltzTraP2, band interpolation and search for valleys (7 atoms, 7 bands, 119 irreducible k-points): 4 s on 4 vCPUs (AMD EPYC).", "Together these used 39 vCPU-minutes."]}}